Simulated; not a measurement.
{"formula": "Ca5Al5Sn", "space_group": "P-6m2", "property": "plasma frequency and Fermi velocity", "method": {"name": "r²SCAN", "program": "The DFT code and BoltzTraP2 26.3.1", "known_error": "In our tests on 28 metals, its plasma frequencies missed the measured ones by 13% in the median and were mostly too high, most of all in the magnets Fe and FeSn, at 1.7 and 2.6 times the measured."}, "notes": ["BoltzTraP2 interpolated the bands from 165 irreducible k-points. The sums over the Fermi surface are at 300 K, without spin–orbit coupling. The plasma frequency is Drude's, unscreened. All electrons are taken to have one mean free path λ, which isn't calculated. Correlations that make electrons heavier are left out."], "structure": {"cell": {"a": 5.563, "c": 10.367}, "sites": [["Ca", "1a", 0, 0, 0], ["Ca", "2h", "1/3", "2/3", 0.3266], ["Ca", "2i", "2/3", "1/3", 0.1905], ["Al", "2g", 0, 0, 0.296], ["Al", "3k", 0.8292, 0.1708, 0.5], ["Sn", "1c", "1/3", "2/3", 0]], "relaxed_in": "r²SCAN", "starting_structure": "a calculated one, made by putting other elements into a structure from the Materials Project or the Crystallography Open Database and relaxing it with the learned potential PET-OMat"}, "values": {"plasma_frequency_eV": 2.59, "rms_fermi_velocity_1e5_m_per_s": 4.1, "resistivity_times_mean_free_path_1e-16_ohm_m2": 33.1, "lowest_plasma_frequency_eV": 2.58, "highest_plasma_frequency_eV": 2.59, "resistivity_times_mean_free_path_along_best_axis_1e-16_ohm_m2": 31.4, "resistivity_times_mean_free_path_along_worst_axis_1e-16_ohm_m2": 37.0}, "ground_state": {"method": "r²SCAN", "program": "dft", "energy_above_hull_meV_per_atom": 26, "magnetic_order": "none"}, "notes_on_the_results": {"notes": ["The plasma frequency is 2.59 eV in the ab plane and 2.58 along c, with a root mean square of 2.59. On their own k-mesh, these sums have 0.39 states per eV and atom at the Fermi level.", "The resistivity times λ is 31.4 × 10⁻¹⁶ Ω m² in the ab plane and 37.0 along c, with a harmonic mean of 33.1."]}, "run_times": {"this_property": ["r²SCAN single point with band energies (11 atoms, 196 k-points, bands at 36 k-points): 20 s on 4 vCPUs (AMD EPYC).", "r²SCAN single point with band energies, 4 runs (11 atoms, 196 k-points): from 7 s (bands at 76 k-points) to 22 s (bands at 320 k-points) on 16 vCPUs (AMD EPYC), summing to 59 s.", "BoltzTraP2, band interpolation and Boltzmann transport, 3 runs (11 atoms, 4 bands): from 3 s (36 irreducible k-points) to 4 s (165 irreducible k-points) on 4 vCPUs (AMD EPYC), summing to 10 s.", "Together these used 18 vCPU-minutes."]}}